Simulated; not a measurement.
{"formula": "Cu2ZnSn0.25Ge0.75S4", "space_group": "I-4", "property": "random alloy", "of": {"alloy": "Cu2ZnSn1-xGexS4", "x": 0.75}, "method": {"name": "r²SCAN on a special quasirandom cell of 128 atoms, at 0 K and without the entropy of mixing; the gap is HSE06's without spin–orbit coupling, self-consistent on one k-point, plus what a dense mesh adds in the end members, and with degenerate band edges averaged", "program": "The DFT code, and icet 4.0 for the arrangement", "known_error": "In our tests on 80 compounds of Cu or Ag, HSE06 missed the measured gap by 0.35 eV on average, and was usually too narrow."}, "notes": ["In our tests two codes' mixing energies differed by up to 1.3 meV per atom, which here would be 0.06 eV in the interaction parameter.", "The cell holds only 4 Sn atoms, so it is a rough stand-in for a random alloy, above all for the bowing.", "The distances are means over each shared site's 4 nearest atoms.", "The formation energy is relative to fcc Cu, hcp Zn, diamond Ge, grey Sn and orthorhombic S₈.", "Coordinates of k are in the reciprocal axes of the conventional cell."], "structure": {"cell": {"a": 5.333, "c": 10.605}, "sites": [["Cu", "2a", 0, 0, 0], ["Cu", "2c", 0, 0.5, 0.25], ["Zn", "2b", 0, 0, 0.5], [{"Sn": 0.25, "Ge": 0.75}, "2d", 0, 0.5, 0.75], ["S", "8g", 0.2538, 0.2536, 0.3745]], "relaxed_in": "r²SCAN", "starting_structure": "one between the relaxed Cu2ZnSnS4 and Cu2ZnGeS4, both begun in the structure of Cu2ZnSnS4, which is a measured one from the Crystallography Open Database"}, "values": {"band_gap_eV": 1.72, "band_gap_with_spin_orbit_eV": 1.71, "gap_type": "direct", "valence_top_at": "Γ", "conduction_bottom_at": "Γ", "gaps_to_the_conduction_edge_at_other_points_eV": {"zone-boundary point k = (0.5, 0.5, 0)": 1.95}, "bowing_at_this_x_eV": 0.21, "end_members_gaps_in_this_structure_eV": {"Cu2ZnSnS4": 1.31, "Cu2ZnGeS4": 1.91}, "mixing_energy_meV_per_atom": 2.2, "interaction_parameter_eV_per_shared_site": 0.094, "formation_energy_eV_per_atom": -0.566, "density_g_per_cm3": 4.46, "volume_Å3_per_atom": 18.85, "volume_above_vegards_law_percent": 0.0, "mean_nearest_neighbour_distances_Å": {"Sn–S": 2.42, "Ge–S": 2.26}}, "ground_state": {"method": "r²SCAN", "program": "dft", "energy_above_hull_meV_per_atom": 4}, "notes_on_the_results": {"notes": ["The structure is the supercell's average, in Cu2ZnSnS4's symmetry, and the atoms lie up to 0.14 Å from its sites. A learned potential took the relaxation's first steps, and DFT finished it."]}, "run_times": {"this_property": ["r²SCAN single point, 4 runs (8 atoms): from 7 s (75 k-points, spin-polarised) to 12 s (245 k-points) on 4 vCPUs, summing to 35 s.", "r²SCAN relaxation (8 atoms, 128 k-points, 4 steps): 16 s on 4 vCPUs (Intel Xeon Platinum 8488C).", "r²SCAN single point with band energies, 2 runs (8 atoms, 128 k-points): 10 s (bands at 3 k-points) and 25 s (bands at 126 k-points) on 4 vCPUs (AMD EPYC).", "r²SCAN+SOC single point with band energies (8 atoms, 75 k-points, bands at 8 k-points): 20 s on 4 vCPUs (AMD EPYC).", "The learned potential PET-MAD, first guess at the structure, which DFT may not use (8 atoms): 12 s on 4 vCPUs (AMD EPYC).", "r²SCAN single point, 4 runs (8 atoms): from 11 s (75 k-points, spin-polarised) to 17 s (128 k-points) on 4 vCPUs (AMD EPYC), summing to 54 s.", "r²SCAN relaxation (8 atoms, 75 k-points, 5 steps): 10 s on 4 vCPUs (AMD EPYC).", "r²SCAN relaxation (128 atoms, 2×2×2 k-mesh, 4 steps): 2.1 min on 16 vCPUs (AMD EPYC).", "r²SCAN single point with band energies, 4 runs (8 atoms): from 6 s (75 k-points, bands at 3 k-points) to 15 s (75 k-points, bands at 80 k-points) on 4 vCPUs (AMD EPYC), summing to 35 s.", "r²SCAN single point with band energies (128 atoms, 1 k-point, bands at 2 k-points): 34 s on 16 vCPUs (AMD EPYC).", "The learned potential PET-MAD, relaxations of the shaken end members, with the choice of their supercell (128 atoms): 69 s on 4 vCPUs (AMD EPYC).", "HSE06 single point with band energies, 4 runs (8 atoms, bands at 2 k-points): from 15 s (16 k-points) to 22 s (5×5×5 k-mesh) on 16 vCPUs (AMD EPYC), summing to 73 s.", "icet and the learned potential PET-MAD, search for a special quasirandom structure, and its relaxation to start DFT from (128 atoms): 45 s on 4 vCPUs (AMD EPYC).", "r²SCAN+SOC single point with band energies, 2 runs (8 atoms, 16 k-points, bands at 2 k-points): 17 to 19 s each on 4 vCPUs (AMD EPYC).", "HSE06 single point with unfolded bands (128 atoms, 1 k-point, bands at 2 k-points): 30 min on 32 vCPUs (AMD EPYC).", "Together these used 17 vCPU-hours.", "Of these, the runs added for a random alloy's supercell (methods run: r²SCAN, a learned potential, HSE06, r²SCAN+SOC) used 17 vCPU-hours.", "A calculation may also rest on runs that weren't added for it.", "Its runs, timed or not, include those on its pure end members."]}}